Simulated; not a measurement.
{"formula": "PdPt4Zn5", "space_group": "P4/mmm", "property": "Bader charges", "method": {"name": "r²SCAN, with Bader's analysis of the density", "program": "our DFT code", "known_error": "In our tests on over 100 crystals, our DFT code's and VASP's mean charges of an element differed by 0.01 e in the median, and by about 0.3 e at most, in perchlorates, where our DFT code's match a calculation with all the electrons."}, "notes": ["Sites are numbered by element in the order of the structure's list, and are given only where an element's atoms differ by 0.05 e or more.", "A Bader charge is not an oxidation state: in a salt it's usually smaller, and in an alloy it also counts how the atoms share the space.", "Our own script averages the atoms' charges, and gives any maximum of the density on a bond between two like atoms of a non-metal or metalloid to those atoms.", "Electrons between the atoms, as in an electride, count as an atom's unless the density has a maximum there.", "The values leave out spin–orbit coupling."], "values": {"mean_charges_e": {"Pd": -0.45, "Pt": -0.68, "Zn": 0.63}, "charges_of_unlike_sites_e": {"Zn1": 0.67, "Zn2": 0.58, "Zn3": 0.67}, "mean_basin_volumes_Å3": {"Pd": 16.5, "Pt": 18.2, "Zn": 10.3}}, "structure": {"cell": {"a": 2.86, "c": 17.228}, "sites": [["Pd", "1a", 0, 0, 0], ["Pt", "2g", 0, 0, 0.1981], ["Pt", "2g", 0, 0, 0.3994], ["Zn", "1d", 0.5, 0.5, 0.5], ["Zn", "2h", 0.5, 0.5, 0.0987], ["Zn", "2h", 0.5, 0.5, 0.2991]], "relaxed_in": "r²SCAN", "starting_structure": "a calculated one from the Alexandria database"}, "ground_state": {"method": "r²SCAN", "program": "our DFT code", "energy_above_hull_meV_per_atom": 3, "magnetic_order": "none"}, "run_times": {"this_property": ["Our DFT code, r²SCAN single point with Bader charges (10 atoms, 576 k-points): 24 s on 4 vCPUs (AMD EPYC)."]}}